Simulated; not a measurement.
{"formula": "YScIr2", "space_group": "P4/mmm", "property": "relaxed structure and formation energy", "method": {"name": "r²SCAN", "program": "our DFT code", "known_error": "On alloys and other crystals with few anions or none in our tests, it missed measured formation enthalpies by 0.05 eV per atom and volumes by 1.5% on average. Its competing phases and elements may have used any of our builds. Put on one zero, their energies agreed within 0.13 meV per atom in nine of ten, but about one magnetic run in fifty ended in another state."}, "notes": ["A learned potential took the relaxation's first steps, and DFT finished it. No distortion of lower symmetry was looked for, except any that an order of spins or orbitals brings, so the crystal may be unstable against one.", "The values with spin–orbit coupling rest on a further run, with no atom moved. All the others leave it out. In our tests on six compounds, our DFT code and VASP differed by 0.01 eV per atom on average in the coupling's effect on the formation energy.", "The hull is built from a list of measured and predicted phases of these elements, in the same method. Most of those were relaxed by a learned potential and then loosely by DFT, which in a few left the potential's cell as it was.", "In our tests the cohesive energies of 22 transition metals missed by 0.4 eV per atom on average, and a compound carries its elements' errors in proportion.", "The states at the Fermi level are averaged over about 0.1 eV.", "The formation energy is relative to hcp Y (ferromagnetic in r²SCAN, unlike the real metal; the moments lower that metal by about 40 meV per Y atom), hcp Sc (ferromagnetic in r²SCAN, unlike the real metal; the moments lower that metal by about 40 meV per Sc atom) and fcc Ir.", "Our list of phases has no other structure of this formula, so none was compared."], "structure": {"cell": {"a": 3.262, "c": 6.844}, "sites": [["Y", "1a", 0, 0, 0], ["Sc", "1b", 0, 0, 0.5], ["Ir", "2h", 0.5, 0.5, 0.2703]], "relaxed_in": "r²SCAN", "before_relaxation": {"source": "a calculated one from the Alexandria database", "space_group": "P4/mmm", "cell": {"a": 3.278, "c": 6.888}, "sites": [["Y", "1a", 0, 0, 0], ["Sc", "1b", 0, 0, 0.5], ["Ir", "2h", 0.5, 0.5, 0.2703]]}}, "values": {"formation_energy_eV_per_atom": -0.965, "energy_above_hull_meV_per_atom": 28, "cohesive_energy_eV_per_atom": 6.56, "band_gap_eV": 0.0, "states_at_fermi_level_per_eV_per_atom": 0.29, "unenhanced_sommerfeld_coefficient_mJ_per_K2_per_mol_of_atoms": 0.69, "density_g_per_cm3": 11.82, "volume_Å3_per_atom": 18.2, "magnetic_order": "none", "formation_energy_with_spin_orbit_eV_per_atom": -0.942, "band_gap_with_spin_orbit_eV": 0.0, "states_at_fermi_level_with_spin_orbit_per_eV_per_atom": 0.29, "dimensions_of_bonding": 3, "is_polar": false, "nearest_neighbours_Å": {"Sc–Ir": 2.79, "Y–Ir": 2.96}, "neighbours": {"Y": "8 Ir at 2.96 Å, 4 Y at 3.26 Å and 2 Sc at 3.42 Å", "Sc": "8 Ir at 2.79 Å, 4 Sc at 3.26 Å and 2 Y at 3.42 Å", "Ir": "4 Sc at 2.79 Å, 4 Y at 2.96 Å and 5 Ir (1 at 3.14 and 4 at 3.26 Å)"}, "lowest_mixture_of_other_formulas": [{"formula": "ScIr", "space_group": "Pm-3m", "share_of_atoms": 0.5, "formation_energy_eV_per_atom": -1.122, "structure_is_from": "the Materials Project"}, {"formula": "Y4Ir3", "space_group": "R-3m", "share_of_atoms": 0.35, "formation_energy_eV_per_atom": -0.859, "structure_is_from": "Alexandria"}, {"formula": "YIr2", "space_group": "Fd-3m", "share_of_atoms": 0.15, "formation_energy_eV_per_atom": -0.872, "structure_is_from": "the Materials Project"}], "energy_above_that_mixture_meV_per_atom": 28}, "notes_on_the_results": {"notes": ["The relaxed crystal is itself among the listed phases, one from Alexandria.", "No lower state came from starting with parallel spins.", "Its electrons could fill whole bands, but these overlap the next by at least 0.70 eV."]}, "run_times": {"relaxation_and_ground_state": ["The learned potential PET-MAD, first guess at the structure, which DFT may not use (4 atoms): 13 s on 4 vCPUs (AMD EPYC).", "Our DFT code, r²SCAN single point, 4 runs (4 atoms): from 5 s (432 k-points, light settings) to 9 s (432 k-points, spin-polarised, light settings) on 4 vCPUs (AMD EPYC), summing to 28 s.", "Our DFT code, r²SCAN relaxation (4 atoms, 512 k-points, 5 steps): 11 s on 4 vCPUs (AMD EPYC).", "Our DFT code, r²SCAN relaxation (4 atoms, 2,800 k-points, 5 steps): 10 s on 16 vCPUs (AMD EPYC).", "Our DFT code, r²SCAN single point with band energies (4 atoms, 576 k-points, bands at 269 k-points): 13 s on 4 vCPUs (AMD EPYC).", "Our DFT code, r²SCAN single point with density of states (4 atoms, 2,000 k-points): 15 s on 4 vCPUs (AMD EPYC).", "Our DFT code, r²SCAN+SOC single point with density of states (4 atoms, 2,000 k-points): 10 s on 16 vCPUs (AMD EPYC).", "Together these used 11 vCPU-minutes."]}}